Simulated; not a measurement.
{"formula": "SrCu2As2", "space_group": "I4/mmm", "property": "surface energy and work function", "of": {"face": "(1 0 3)", "termination": "Cu, with As at 0.38 Å beneath it as cut"}, "method": {"name": "r²SCAN on a slab", "program": "dft", "known_error": "In our r²SCAN tests, work functions were 0.2 eV too low on average and up to 0.7 (37 faces of 16 crystals), and five elements' mean surface energies within 21% of measurement; compounds' are untested."}, "notes": ["The surface stress is rough: in our test on one face of a metal, it went from 0.8 to 1.9 N/m with the mesh and the thickness.", "The cut breaks 11.5 Sr–As (3.28 Å), 5.8 Cu–As (2.46 Å), 5.8 Cu–Cu (2.96 Å) and 2.9 As–As (2.83 Å) bonds per nm², for the two new faces together.", "The slab is bare and stoichiometric. A learned potential (PET-OMat) chose its cut and starting positions, from which r²SCAN relaxed it. A reconstruction may have been missed, and no other thickness was tried.", "The remaining notes are on the crystal's structure and ground state.", "A real form can lie above another if it is made at high pressure or temperature. DFT can also misrank two forms, as r²SCAN puts rutile above anatase, and hcp Co above bcc."], "caution": "Some of these results are doubtful; see the notes after them.", "structure": {"cell": {"a": 4.18, "c": 10.861}, "sites": [["Sr", "2a", 0, 0, 0], ["Cu", "4d", 0, 0.5, 0.25], ["As", "4e", 0, 0, 0.3699]], "relaxed_in": "r²SCAN", "starting_structure": "a calculated one from the Materials Project", "slab": {"atoms": 30, "thickness_A": 16.4, "surface_cell": {"a": 4.18, "b": 8.55, "gamma": 104.1}}}, "values": {"surface_energy_J_per_m2": 0.4, "work_function_eV": 3.76, "tensile_surface_stress_averaged_over_directions_N_per_m": 1.3, "outer_atoms_move_out_from_slab_middle_A": {"Cu": -0.46}}, "ground_state": {"method": "r²SCAN", "program": "dft", "energy_above_hull_meV_per_atom": 11, "magnetic_order": "none"}, "notes_on_the_results": {"notes": ["The atoms of so soft a crystal can stay where the learned potential left them, with forces under the limit, so the outer atoms' moves are unsure.", "The remaining notes are on the crystal's structure and ground state.", "The crystal lies 11 meV per atom above another structure of this formula, one built by analogy with a form of SrCu₂Sb₂, in space group P4/nmm."]}, "run_times": {"this_property": ["The learned potential PET-OMat, first guess at the structure, which DFT may not use (5 atoms): 9 s on 4 vCPUs (Intel Xeon).", "The learned potential PET-OMat, screening and relaxations of candidate slabs, 3 runs (at most 112 atoms): from 45 s (1 face) to 2.1 min (13 faces) on 16 vCPUs, summing to 4.0 min.", "r²SCAN relaxation in a fixed cell, 3 runs (cell with vacuum): from 42 s (20 atoms, 81 k-points, 6 steps) to 2.2 min (30 atoms, 45 k-points, 10 steps) on 16 vCPUs (AMD EPYC), summing to 3.7 min.", "r²SCAN single point, 4 runs: from 24 s (10 atoms, 1,200 k-points) to 84 s (30 atoms, 100 k-points, cell with vacuum) on 16 vCPUs, summing to 3.7 min.", "r²SCAN single point, 2 runs (5 atoms): 53 s (2,873 k-points) and 1.7 min (2,184 k-points) on 4 vCPUs (AMD EPYC).", "Together these used 3.2 vCPU-hours.", "These runs were for 3 cuts of its faces together."]}}